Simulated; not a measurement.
{"step": "SiHF* → SiH* + F*", "face": "Ir(211)", "about": "Part of a network of reactions for the thermal atomic layer deposition of Ir on itself. The slab was cut from the crystal at rev-vdW-DF2's lattice (a = 3.859 Å), and is 8.5 Å thick, with its lowest 50% of atoms held. It has (111) terraces three atoms wide, between (100) steps. In rev-vdW-DF2's tests of this slab with Cl, CO and an adatom, a finer k-mesh than the energies' moved an energy of adsorption by up to 0.008 eV (0.4%), a wider cell (where the site was the same) by 0.009 eV (0.5%), and more held layers by 0.02 eV (1.2%), where the percentages are of those energies' mean size.", "method": "Plane-wave PAW DFT in our DFT code. rev-vdW-DF2 made the structures and vibrations, from starts that learned potentials proposed, and r²SCAN+rVV10, optB88-vdW and RPBE are single points on those structures. optB88-vdW is close kin to rev-vdW-DF2, so their agreement shows little, and RPBE has no dispersion, so it binds large fragments too weakly. A star marks what is adsorbed. Each fragment is alone in its cell on a clean face, where a film that grows is crowded and rough. Energies are electronic, with no zero-point energy unless they say so. The slab is Ir72, with its lowest 36 atoms held, in a cell of 1.09 nm² by 25 Å, with a dipole correction. Its k-mesh is 2×2 shifted for structures and 3×3 shifted for energies, which are extrapolated from a Gaussian smearing of 0.2 eV. Each energy had a search for lower electronic states. rev-vdW-DF2's also tested for a magnet, and the other methods have spin only where it found one. Wavenumbers are with the slab held still, so by the reduced mass the stretch of a bond to one of its atoms is too low, by up to about half where that atom is much the lighter. Reactants and products are each at their lowest found, and apart, from runs that aren't among those timed here. Atoms count as bonded within 1.22 times the sum of their covalent radii plus 0.1 Å, and hollows of different stacking aren't told apart.", "search": "The learned potential PET-MAD began 18 scans and 40 guesses with the bonds half made, and refined the lowest, which it also tried at 24 other places. Another learned potential climbed from 32 copies of the lowest tops. DFT tried 4 of the lowest paths, and a lower one may exist. Moves between sites and conformers are taken to be faster than the step. One calculator jumped between all these structures, which is the likely cause of any warning on its trajectory's energy.", "known_errors": ["Against 15 barriers of small molecules on Ru, Rh, Ir and NiAl, derived from measurements (three are those of functionals that match molecular beams, one of them RPBE), the mean absolute error was 0.41 eV (46% of the mean size) in rev-vdW-DF2, 0.50 (55%) in r²SCAN+rVV10, 0.35 (39%) in optB88-vdW and 0.16 (18%) in RPBE. On average rev-vdW-DF2 put the 7 from the gas 0.56 eV (77%) too low, the 5 splittings on the surface 0.29 eV (31%) too low and the 3 recombinations 0.28 eV (22%) too high. In rev-vdW-DF2, 29 differences between them of over 0.2 eV (0.87 on average) were 58% off, and 86% had the right sign. So rev-vdW-DF2 missed our pass mark (0.2 eV and 25%, with differences under 50% off and 85% right in sign). RPBE met it. Trends between faces are barely tested. No measured case had a halogen, a precursor or a large ligand, or was on Mo or a silicide.", "A random 162 steps were searched again on PET-MAD alone, about three times as hard and from another seed. In rev-vdW-DF2 its top was over 0.1 eV lower (about 14% of a typical barrier) in 24, and that much higher in 11. Only 10 of the lower ones were converged saddles that lead to the products, and those were at most 0.5 eV lower.", "As a test of the program alone, VASP made r²SCAN+rVV10 single points on the same structures for 1099 steps of smaller fragments without spin. Its barriers differed from our DFT code's by a mean 0.004 eV (0.6% of their mean size), and by at most 0.03."], "outcome": "The top is a saddle that was converged on DFT's forces, with a negative curvature along its mode. DFT relaxations from its two sides gave the structures before and after it. Those could stop at 0.05 eV/Å, so either may be a shelf and no true minimum.", "top_above_the_reactants_eV": {"rev-vdW-DF2": 1.03, "r²SCAN+rVV10": 1.0, "optB88-vdW": 1.11, "RPBE": 1.21, "range": "0.21 eV, 19% of their mean size (0.11 eV without RPBE)"}, "reaction_energy_eV": {"rev-vdW-DF2": -0.05, "r²SCAN+rVV10": -0.28, "optB88-vdW": 0.09, "RPBE": 0.09, "range": "0.37 eV, 290% of their mean size (0.37 eV without RPBE)", "signs": "differ"}, "rates": {"about": "By transition-state theory, at kT/h over the highest in free energy of the top and the two sides, with no tunnelling, diffusion or count of equivalent paths. Where two fragments meet, a constant is per site, and is to be multiplied by both coverages. The adsorbate's atoms vibrate harmonically on a rigid slab, with imaginary modes and those under 50 cm⁻¹ raised to that, which understates the entropy of what is loosely bound.", "°C": [200, 300, 400], "forward": {"rev-vdW-DF2_zero_point_change_to_the_top_eV": -0.05, "rev-vdW-DF2_prefactor_over_the_top_at_300_°C_per_s": "2.6e+12", "log10_rate_constant_per_s": {"rev-vdW-DF2": [1.9, 3.8, 5.1], "r²SCAN+rVV10": [2.2, 4.0, 5.3], "optB88-vdW": [1.0, 3.0, 4.4], "RPBE": [0.0, 2.2, 3.8], "range": [2.2, 1.8, 1.5], "range_without_RPBE": [1.2, 1.0, 0.9]}}, "backward": {"rev-vdW-DF2_zero_point_change_to_the_top_eV": -0.02, "rev-vdW-DF2_prefactor_over_the_top_at_300_°C_per_s": "7.9e+12", "log10_rate_constant_per_s": {"rev-vdW-DF2": [1.6, 3.6, 5.0], "r²SCAN+rVV10": [-0.6, 1.7, 3.4], "optB88-vdW": [2.1, 4.0, 5.4], "RPBE": [1.2, 3.2, 4.7], "range": [2.7, 2.3, 2.0], "range_without_RPBE": [2.7, 2.3, 2.0]}}}, "in_rev-vdW-DF2": {"apart": {"SiHF*": "Si to 2 Ir", "F*": "F to 2 Ir", "SiH*": "Si to 5 Ir"}, "along_the_path": {"before": {"eV_against_the_top_on_the_structures_mesh": -1.01, "parting_F1–Si2_Å": 1.62, "bonded": "Si to 2 Ir"}, "top": {"eV_against_the_top_on_the_structures_mesh": 0.0, "parting_F1–Si2_Å": 2.26, "bonded": "F to 1 Ir; Si to 5 Ir"}, "after": {"eV_against_the_top_on_the_structures_mesh": -0.41, "parting_F1–Si2_Å": 3.46, "bonded": "F to 1 Ir; Si to 5 Ir"}}, "at_the_top": {"bonds_to_the_slab_Å": {"F1–Ir(s)": [2.16], "Si2–Ir(s)": [2.39, 2.46, 2.6, 2.77, 2.83]}, "own_bonds_Å": {"F1–Si2": 2.26, "Si2–H3": 1.49}, "bader_charge_e": 0.3, "bader_charges_e": {"F1": -0.67, "Si2": 1.54, "H3": -0.57}, "work_function_eV": {"clean": 5.53, "with_it": 5.63}, "d_band_centre_of_the_bonded_atoms_when_clean_eV": -2.13, "largest_move_of_a_slab_atom_Å": 0.12, "wavenumbers_cm-1": "243i 115 148 192 315 352 485 644 2142", "structure_Å": "F1 0.00 0.00 1.17; Si2 0.54 -2.14 0.68; H3 1.14 -2.09 2.04; Ir(s) 0.19 1.16 -0.65; Ir(s) -0.18 -1.38 -1.47; Ir(s) 1.97 -3.11 -1.26; Ir(s) 2.34 -0.53 -0.70; Ir(s) 0.49 -4.89 0.02; Ir(s) -1.60 -3.16 0.01"}}, "run_times": ["a search for a fragment's poses with the learned potential PET-MAD (75 atoms): 172 s on 16 vCPUs (AMD EPYC).", "a search for a step's saddles with the learned potential PET-MAD (75 atoms): 1,317 s on 16 vCPUs (AMD EPYC).", "rev-vdW-DF2 search for a saddle and its ends in our DFT code, with the learned potential PET-MAD choosing the steps, 2 runs (75 atoms): 480 to 976 s each on 16 vCPUs (AMD EPYC).", "rev-vdW-DF2 relaxation of a slab in our DFT code (72 atoms): 37 s on 16 vCPUs (AMD EPYC).", "rev-vdW-DF2 single point on a slab in our DFT code, with a search for lower electronic states, 3 runs (72 to 75 atoms): 23 to 383 s each on 16 vCPUs (AMD EPYC).", "r²SCAN+rVV10 single point on a slab in our DFT code, with a search for lower electronic states, 2 runs (72 to 75 atoms): 120 to 141 s each on 16 vCPUs (AMD EPYC).", "optB88-vdW single point on a slab in our DFT code, with a search for lower electronic states, 2 runs (72 to 75 atoms): 48 to 59 s each on 16 vCPUs (AMD EPYC).", "RPBE single point on a slab in our DFT code, with a search for lower electronic states, 2 runs (72 to 75 atoms): 37 to 48 s each on 16 vCPUs (AMD EPYC).", "searches for saddles and their ends with a learned potential, and not DFT (75 atoms): 19 s on one shared H100.", "rev-vdW-DF2 force constants of an adsorbate by finite differences in our DFT code (75 atoms): 1,007 s on 16 vCPUs (Intel Xeon)."]}